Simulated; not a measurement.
{"molecule": "Y(OH)", "what": "The cross section and rate for the ionisation of hydroxoyttrium by electrons, with its polarisability, in the gas", "formula": "HOY", "ligands": {"OH": "hydroxo"}, "about": "Each species is calculated as one molecule in vacuum, in its lowest form found. Molecules are chosen to fill series, and some have never been made.", "series": ["The ions of M(OH), in the gas", "The ions of YX, in the gas", "The ions of Y(OH)ₙ, in the gas"], "method": {"structure": "The lowest form found of the neutral, a singlet, from starts that the learned potential OrbMol-v2 proposed. It was relaxed in ωB97X-D3(BJ), in PySCF.", "cross_section": "The binary-encounter-Bethe (BEB) model of Kim and Rudd (Phys. Rev. A 50, 3954), a formula with no fitted constant, on the binding and kinetic energies of Hartree–Fock orbitals from PySCF 2.15.1. Those are in def2-TZVP. The level with the largest share (100%) of the orbital that ωB97X-D3(BJ)'s ion lacks is moved to ωB97M-V's vertical ionisation energy, as is any that lies above that, and the others keep Hartree–Fock's energies, which are often too deep. The rates depend strongly on those levels, so they're rougher than the peak. It's the total over all the ions that a collision gives, but leaves out excitation followed by autoionisation. Orbitals of like energies are listed together. Atoms beyond Ne have that basis uncontracted, and SBKJC core potentials, after Huo and Kim (Chem. Phys. Lett. 319, 576). Ionisation from those cores is left out.", "on_G₀W₀'s_levels": "The same sum, on ωB97X-D3(BJ)'s orbitals in that basis, with their binding energies from PySCF's G₀W₀ (density-fitted, by analytic continuation), and with no level moved. Each estimates a band of the photoelectron spectrum, without spin–orbit coupling, though beyond about 20 eV a real band often breaks up into satellites. Levels that DFT puts deeper than 40 eV only keep DFT's energies, and are marked so. A level's make-up is Löwdin's, in the free atoms' orbitals.", "dipole_and_polarisability": "ωB97M-V without its VV10 term, in PySCF, with all electrons in x2c-TZVPPall and diffuse functions. The polarisability is the electronic part alone, from the dipole in small static fields."}, "checks_against_measurements": ["On 1 measured peak cross section of a transition metal's compound, BEB on Hartree–Fock's levels is off by 0.30 Å² (2.0%), but that is too few to judge. BEB on G₀W₀'s levels is off by 9.7%.", "The rates, and the cross sections away from the peak, aren't checked.", "On 23 measured first photoelectron bands of transition metals' compounds (mostly closed shells), G₀W₀ is off by a mean of 0.25 eV (2.6%) and at most 0.7 eV, which passes the limit of 5% that was set beforehand. Their deeper levels aren't checked.", "On 16 measured polarisabilities (of hydrides, halides, three metallocenes and OsO4), ωB97M-V is off by a mean of 0.31 Å³ (3.6%), which passes the limit of 6% that was set beforehand, as do its trends. It had no case like this one, so this counts as unchecked."], "vertical_ionisation_energy_eV": {"ωB97M-V": 6.22, "PBE0-D3(BJ)": 6.04, "r²SCAN-D4": 5.84, "B2GP-PLYP-D3(BJ)": 6.13, "CCSD(T)": 6.27}, "Hartree–Fock_orbitals_[binding_eV,kinetic_eV,electrons]": [[5.5, 8.0, 2, "moved to the ionisation energy"], [13.5, 55.7, 4], [17.9, 55.7, 2], [33.6, 65.2, 2], [36.5, 36.8, 4], [38.2, 45.6, 2], [62.0, 24.6, 2], [558.8, 794.4, 2]], "BEB_cross_section_Å²": {"8 eV": 1.53, "10 eV": 2.95, "12 eV": 3.97, "15 eV": 5.09, "20 eV": 6.39, "30 eV": 7.51, "50 eV": 7.88, "70 eV": 7.65, "100 eV": 7.05, "200 eV": 5.33, "500 eV": 3.07, "1000 eV": 1.85}, "its_peak": {"eV": 48, "Å²": 7.88}, "BEB_rate_coefficient_for_Maxwellian_electrons_m³_per_s": {"kT = 2 eV": {"value": 3.2e-15, "with_the_methods'_highest_and_lowest_ionisation_energies": [3.1e-15, 4.3e-15]}, "kT = 3 eV": {"value": 1.2e-14, "with_the_methods'_highest_and_lowest_ionisation_energies": [1.1e-14, 1.5e-14]}, "kT = 5 eV": {"value": 3.7e-14, "with_the_methods'_highest_and_lowest_ionisation_energies": [3.6e-14, 4.4e-14]}, "kT = 10 eV": {"value": 1e-13, "with_the_methods'_highest_and_lowest_ionisation_energies": [1e-13, 1.1e-13]}}, "on_G₀W₀'s_levels": {"G₀W₀_levels_[binding_eV,kinetic_eV,electrons,make-up]": [[6.0, 9.3, 2, "87% Y 5s"], [12.0, 56.4, 4, "90% O 2p"], [16.4, 57.5, 2, "68% O 2p"], [29.3, 71.8, 2, "62% O 2s"], [33.9, 37.7, 6, "94% Y 4p"], [54.9, 24.7, 2, "99% Y 4s", "DFT's"], [522.6, 793.8, 2, "100% O 1s", "DFT's"]], "BEB_cross_section_Å²": {"8 eV": 1.72, "10 eV": 3.13, "12 eV": 4.15, "15 eV": 5.49, "20 eV": 6.93, "30 eV": 8.15, "50 eV": 8.68, "70 eV": 8.46, "100 eV": 7.81, "200 eV": 5.9, "500 eV": 3.39, "1000 eV": 2.04}, "its_peak": {"eV": 50, "Å²": 8.68}, "BEB_rate_coefficient_for_Maxwellian_electrons_m³_per_s": {"kT = 2 eV": 3.5e-15, "kT = 3 eV": 1.3e-14, "kT = 5 eV": 4e-14, "kT = 10 eV": 1.1e-13}, "agreement": "Its first level, at 6.03 eV, is 3% below ωB97M-V's vertical ionisation energy. Its peak is 10% above that on Hartree–Fock's levels, and its rate at kT = 3 eV is 9% above theirs."}, "in_ωB97M-V": {"dipole_moment_D": 0.36, "mean_polarisability_Å³": 19.7}, "atoms_in_ωB97X-D3(BJ)_Å": "Y 0.000 0.000 0.000; O -0.796 -1.658 0.659; H -1.182 -2.470 0.977", "run_times": ["ωB97X-D3(BJ) relaxations of a neutral species, with its vibrations, and its single points in four functionals and with spin–orbit coupling, and its ions at that structure, its Hartree–Fock orbitals and its dipole in small fields, in PySCF (3 atoms): 188 s on 4 vCPUs (AMD EPYC).", "ωB97X-D3(BJ) single points of a neutral and its cation, with the neutral's Hartree–Fock orbitals and G0W0 levels, in PySCF (3 atoms): 12 s on 4 vCPUs (AMD EPYC)."]}